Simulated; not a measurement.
{"formula": "Ba2ZrTiO6", "space_group": "Fm-3m", "property": "vacancy", "of": {"defect": "O vacancy", "charge": 0}, "method": {"name": "r²SCAN supercell, relaxed in a fixed cell", "program": "dft", "known_error": "In 25 pure metals the vacancy's energy was 0.3 eV from the measured one on average and up to 1.1 eV off, and O's in twelve oxides 0.8 eV and up to 1.9; no alloy or metallic compound was checked, and of magnetic compounds only two oxides, whose O vacancies were 0.3 and 0.9 eV too high."}, "notes": ["It is in a supercell of 60 atoms that repeats every 10.0 Å.", "In the compound the chemical potential of O is at most its element's, and wherever it is lower, the vacancy costs less by as much.", "This functional tends to spread electrons that may really be localised, with a distortion and a deep level, and no starting structure was made to localise one.", "Only the neutral defect was calculated, though in a crystal with a gap a charged one may cost less.", "The remaining notes are on the crystal's structure and ground state.", "The gap in r²SCAN is typically 20 to 30% too narrow, by our tests."], "values": {"formation_energy_with_its_atom_put_in_its_element_eV": 6.11, "the_same_with_no_atom_moved_eV": 6.81, "element_as": "O₂ molecules", "change_of_net_moment_muB": null}, "structure": {"cell": {"a": 8.191}, "sites": [["Ba", "8c", 0.25, 0.25, 0.25], ["Zr", "4a", 0, 0, 0], ["Ti", "4b", 0.5, 0.5, 0.5], ["O", "24e", 0.2573, 0, 0]], "relaxed_in": "r²SCAN", "starting_structure": "a calculated one from the Open Quantum Materials Database"}, "ground_state": {"method": "r²SCAN", "program": "dft", "energy_above_hull_meV_per_atom": 1, "magnetic_order": "none"}, "notes_on_the_results": {"notes": ["Relaxing moves the nearest atoms: 1 Ti by 0.14 Å outwards; 1 Zr by 0.11 Å outwards.", "It has a moment of 1.70 μB. This cell's electrons don't divide between the spins in whole numbers, as a lone defect's would, so its moment is unsure. The crystal's gap in r²SCAN is 2.81 eV, and the vacancy leaves 1.0 electrons in it, about 2.3 eV above the valence band, and 1.0 electrons in the conduction band or near it. Electrons or holes crowd the band of so small a cell, and an estimate of that, 0.16 eV, has been taken off the energy. Even so, the vacancy's energy can lie 0.5 eV from a lone one's.", "A learned potential (PET-OMat) gave DFT its first guess, and found no other low minimum by pushing the atoms around this vacancy."]}, "run_times": {"this_property": ["The learned potential PET-OMat, relaxations of a supercell with a vacancy (59 atoms, 1 defect position): 26 s on 16 vCPUs (Intel Xeon).", "r²SCAN relaxation in a fixed cell, 3 runs (8 k-points): from 22 s (60 atoms, 5 steps) to 34 s (59 atoms, spin-polarised, 6 steps) on 16 vCPUs (AMD EPYC), summing to 82 s.", "r²SCAN single point, 5 runs (59 atoms, spin-polarised): from 20 s (8 k-points) to 59 s (3×3×3 k-mesh) on 16 vCPUs (AMD EPYC), summing to 2.7 min.", "r²SCAN single point, 2 runs (10 atoms): 6 s (48 k-points) and 9 s (162 k-points) on 4 vCPUs (AMD EPYC).", "Together these used 74 vCPU-minutes.", "Its runs, timed or not, include those on the perfect crystal, but not any shared ones behind its element's energy."]}}